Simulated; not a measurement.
{"formula": "SrLa2Mn6Ge6", "space_group": "I4/mmm", "property": "electric field gradients and quadrupole couplings", "method": {"name": "r²SCAN", "program": "dft", "known_error": "In our tests on 74 crystals, none a known magnet or with a U, 83 quadrupole couplings lay typically 10% from the measured ones, but small ones can be far off, and in four salts with nearly degenerate d orbitals Fe's Mössbauer splittings were mostly 1.6 to 3 times too large."}, "notes": ["The gradients are for atoms at rest. Vzz is the tensor's principal value of largest size. A coupling is the size of eQVzz/h, for the isotope's tabulated quadrupole moment Q (Stone, IAEA, INDC(NDS)-0833, 2021). A site's number counts its element's sites in the structure's order.", "The gradients are those of the magnetic state, whose order, uneven filling of the orbitals or slight distortion can give a site a gradient or an asymmetry that the structure's symmetry forbids. Where it makes a site's atoms differ, the largest is given. An NQR line leaves out the hyperfine field of that order, which would split it.", "The remaining notes are on the crystal's structure and ground state.", "r²SCAN can give a metal moments that are too large, or that the real one lacks, and can choose the wrong order.", "r²SCAN's large moments on Mn made several metals' volumes over 5% too large in our tests."], "caution": "Some of these results are doubtful; see the notes after them.", "values": {"sites": {"Sr": {"Vzz_1e21_V_per_m2": -0.6, "asymmetry": 0.0, "isotope": "87Sr", "quadrupole_coupling_size_MHz": 4.39, "highest_NQR_line_MHz": 0.732}, "La": {"Vzz_1e21_V_per_m2": 0.46, "asymmetry": 0.0, "isotope": "139La", "quadrupole_coupling_size_MHz": 2.31, "highest_NQR_line_MHz": 0.496}, "Mn1": {"Vzz_1e21_V_per_m2": 0.02}, "Mn2": {"Vzz_1e21_V_per_m2": -1.16, "asymmetry": 0.62, "Vzz_axis": "at right angles to c", "isotope": "55Mn", "quadrupole_coupling_size_MHz": 9.29, "highest_NQR_line_MHz": 2.61}, "Ge1": {"Vzz_1e21_V_per_m2": 11.0, "asymmetry": 0.0, "isotope": "73Ge", "quadrupole_coupling_size_MHz": 52.1, "highest_NQR_line_MHz": 8.68}, "Ge2": {"Vzz_1e21_V_per_m2": 10.7, "asymmetry": 0.0, "isotope": "73Ge", "quadrupole_coupling_size_MHz": 50.9, "highest_NQR_line_MHz": 8.49}, "Ge3": {"Vzz_1e21_V_per_m2": 11.9, "asymmetry": 0.0, "isotope": "73Ge", "quadrupole_coupling_size_MHz": 56.3, "highest_NQR_line_MHz": 9.38}}}, "structure": {"cell": {"a": 4.264, "c": 32.855}, "sites": [["Sr", "2a", 0, 0, 0], ["La", "4e", 0, 0, 0.3329], ["Mn", "4d", 0, 0.5, 0.25], ["Mn", "8g", 0, 0.5, 0.0857], ["Ge", "4e", 0, 0, 0.1286], ["Ge", "4e", 0, 0, 0.2073], ["Ge", "4e", 0, 0, 0.4574]], "relaxed_in": "r²SCAN", "starting_structure": "a calculated one, made by putting other elements into a structure from the Materials Project or the Crystallography Open Database and relaxing it with the learned potential PET-OMat"}, "ground_state": {"method": "r²SCAN", "program": "dft", "energy_above_hull_meV_per_atom": 4, "magnetic_order": "antiferromagnetic"}, "notes_on_the_results": {"notes": ["At Mn1, a coarser mesh of k-points changes the gradient by 80%.", "By Löwdin's projections, Mn1's d orbitals hold 5.57 electrons, and dxy + dx²−y² − (dxz + dyz)/2 − dz² is −0.04, with z along the axis of Vzz; Mn2's d orbitals hold 5.56 electrons, and dxy + dx²−y² − (dxz + dyz)/2 − dz² is −0.02, with z along the axis of Vzz. These counts move charge from anions to cations, so they compare only between sites with like neighbours, and to about 0.03 electron. A positive imbalance makes Vzz more positive, but uneven p orbitals, which aren't counted, often outweigh it.", "At Sr, La, Ge1, Ge2 and Ge3, a coarser mesh of k-points may change the gradient by up to a quarter, or by 0.04 × 10²¹ V/m² where it is small.", "At Mn1 the asymmetry comes out as 0.00, with Vzz along c, and 55Mn's coupling and highest NQR line as 0.126 and 0.038 MHz. Only Vzz is given as a value, and it shows only that the gradient is near zero, since in a metal so small a one may be mostly the k-mesh's noise."]}, "run_times": {"this_property": ["r²SCAN single point with electric field gradients, 2 runs (30 atoms, spin-polarised): 45 s (98 k-points) and 56 s (162 k-points) on 16 vCPUs (AMD EPYC).", "r²SCAN single point (30 atoms, 144 k-points, spin-polarised): 72 s on 16 vCPUs (AMD EPYC).", "Together these used 46 vCPU-minutes."]}}